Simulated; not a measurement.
{"formula": "CuGeAsS", "space_group": "R3m", "property": "doping limits", "method": {"name": "r²SCAN supercells of the charged native defects, at one k-point, corrected for their size, and set against HSE06's band edges", "program": "VASP 6.6.1, with our DFT code for the band edges and the permittivity, and pydefect 0.10.1 for the correction", "known_error": "Where two crystals' limits differed by 0.75 eV or more, the one with the lower value had reached the higher measured carrier density in 26 of 26 p-type pairs, mostly against three oxides, and 36 of 47 n-type ones, and in wide gaps the limits can be too hopeful by 0.7 eV or more."}, "notes": ["A limit is the Fermi level at which the first of these native defects costs nothing, and says nothing of whether a dopant dissolves or is shallow.", "The remaining notes are on the crystal's structure and ground state.", "r²SCAN puts Cu's and Ag's filled d levels too high, so such a compound's gap is typically 0.6 to 1.1 eV too narrow, and can close."], "structure": {"cell": {"a": 3.843, "c": 18.811}, "sites": [["Cu", "3a", 0, 0, 0], ["Ge", "3a", 0, 0, 0.4823], ["As", "3a", 0, 0, 0.8728], ["S", "3a", 0, 0, 0.3642]], "relaxed_in": "r²SCAN", "starting_structure": "a calculated one from the Alexandria database"}, "values": {"host_band_gap_eV": 0.39, "p_type_limit_above_valence_band_eV": -0.77, "n_type_limit_below_conduction_band_eV": -0.48, "growth_for_these_limits": "the best for each doping"}, "ground_state": {"method": "r²SCAN", "program": "our DFT code", "energy_above_hull_meV_per_atom": 0, "magnetic_order": "none"}, "notes_on_the_results": {"notes": ["The limits are from vacancies of Cu, Ge, As and S; interstitial Cu, Ge, As and S; the antisites S on As, S on Cu, S on Ge, As on Cu, As on Ge, Cu on S, Cu on As, Ge on Cu, As on S, Cu on Ge, Ge on S and Ge on As. Net charges are in brackets, with any spin. With its electrons paired, each is taken at its usual charges, or, if it has none, at growing charges of both signs, up to one that is too great for it, and beyond 4 only as far as its ions' full charges lead. Unpaired electrons are tried where one of those states has a level for them. A listed state needn't be the defect's stable one anywhere in the gap, and at a high charge may include carriers that the host traps beside it. The supercell has 48 atoms, and its images lie 10.2 Å apart. There, at one mean-value k-point, away from Γ, VASP relaxed 84 defect structures with PBEsol, and then, with r²SCAN, each defect's best at each charge that it held. A relaxation stops, often at its first step in the second functional, once it is predicted to gain under 4 meV more in the first or 8 meV in the second, and that gain is counted. One that runs out of steps may have up to 50 meV left. The size correction (after Kumagai and Oba) uses a static permittivity of 11.7 to 11.8 by axis, from our DFT code's perturbation theory with r²SCAN. That functional gives this crystal next to no gap, so the permittivity is a rough one, from a coarse k-mesh that avoids the points of high symmetry, and with the response to a field in HSE06.", "Aligned by the mean electrostatic potential, HSE06's valence-band top lies 0.51 eV below r²SCAN's, and its conduction-band bottom 0.10 eV below r²SCAN's, whose bands overlap by 0.02 eV with the supercell's settings. Since its bands meet or nearly do, r²SCAN's edges needn't be the same states as HSE06's, so whatever rests on them is rough. The chemical potentials are bounded by the crystal's competing phases, calculated in our DFT code with r²SCAN at 0 K. Any lower form of its own formula is ignored.", "p-type limit: −0.77 eV, counted from the valence-band top into the gap, and so inside the band. Only with the Fermi level there would Ge on Cu (3+) cost nothing. This is in the growth that favours p-type doping most, with chemical potentials, counted from the elements at 0 K, of 0.00 eV for Cu, −0.27 eV for Ge, 0.00 eV for As and −0.79 eV for S, in equilibrium with elemental As, elemental Cu and solid Cu₃GeS₄ from Alexandria. The limit depends on how stable solid Cu₃GeS₄ really is, for which only a predicted structure was used.", "In that growth, with the Fermi level at the valence-band top, the formation energies, in the order in which the donors would pin it, are 2.32 eV for Ge on Cu (3+), 0.88 eV for interstitial Cu (+), 2.09 eV for Ge on Cu (2+, spin 1/2), 1.17 eV for S on As (+), 2.46 eV for interstitial Ge (2+), 2.57 eV for As on Cu (2+), 4.23 eV for interstitial As (3+), 2.98 eV for interstitial As (2+, spin 1/2), 1.74 eV for As on Ge (+), 2.08 eV for Ge on Cu (+), 2.35 eV for interstitial As (+), 2.47 eV for As on Cu (+, spin 1/2) and 4.29 eV for S on Cu (+). Where a defect costs more at a greater charge, by these energies it never takes that charge with the Fermi level in the gap. Ge on Cu (3+) has 3 S at 2.35 Å and 1 As at 2.52 Å, where Cu had 3 S at 2.29 Å and 1 As at 2.39 Å.", "n-type limit: −0.48 eV, counted from the conduction-band bottom into the gap, and so inside the band. Only with the Fermi level there would the Cu vacancy (−), Cu on Ge (3−) and Ge on As (−) cost nothing. This is in the growth that favours n-type doping most, with chemical potentials, counted from the elements at 0 K, of −0.18 eV for Cu, −0.16 eV for Ge, 0.00 eV for As and −0.72 eV for S, in equilibrium with elemental As.", "In that growth, with the Fermi level at the conduction-band bottom, the formation energies, in the order in which the acceptors would pin it, are 0.48 eV for the Cu vacancy (−), 1.43 eV for Cu on Ge (3−), 0.48 eV for Ge on As (−), 1.27 eV for Cu on Ge (2−, spin 1/2), 2.13 eV for the As vacancy (3−), 0.76 eV for As on S (−), 3.37 eV for the Ge vacancy (4−), 1.86 eV for Cu on As (2−), 4.46 eV for Cu on As (4−), 3.91 eV for Cu on S (3−), 2.83 eV for Ge on S (2−), 3.06 eV for Cu on S (2−, spin 1/2), 5.66 eV for interstitial As (3−), 2.12 eV for Ge on S (−, spin 1/2), 2.30 eV for Cu on S (−), 5.01 eV for interstitial S (2−), 3.22 eV for interstitial As (−) and 4.33 eV for interstitial S (−, spin 1/2). Where a defect costs more at a greater charge, by these energies it never takes that charge with the Fermi level in the gap. Around the Cu vacancy (−), its 3 nearest S (at first 2.29 Å away) move about 0.05 Å inwards, and its nearest As (at first 2.39 Å away) moves about 0.1 Å inwards.", "The S vacancy (2+), the S vacancy (+), the As vacancy (3+), the As vacancy (+), the As vacancy (2+), interstitial Ge (4+), interstitial Ge (3+), S on Cu (3+), S on Cu (2+), S on Ge (2+), S on Ge (+), As on Cu (4+), As on Cu (3+), Cu on S (+), Cu on As (2+), Cu on As (+) and the As vacancy (−) are left out, since each doesn't hold that charge here, and takes electrons from the valence band or from distant atoms. The S vacancy (2−) and the S vacancy (−) are left out, since each doesn't hold that charge here, and gives electrons to the conduction band or to distant atoms. Whether a defect holds a charge was tested only in PBEsol or r²SCAN, so a state that is left out might be held with the Fermi level between r²SCAN's band edge and HSE06's. The p-type limit lies beyond r²SCAN's own band edge, so such a state could pin the Fermi level sooner. A hole or an electron in a wide orbital that is made of a band's own states is taken to move with that band's edge from r²SCAN to HSE06. The formation energies above include that change, which is 1.01 eV for interstitial As (3+), 1.01 eV for S on Cu (+), 1.01 eV for As on Ge (+), −0.20 eV for interstitial As (−), −0.20 eV for Cu on S (3−), −0.10 eV for Cu on S (2−, spin 1/2), 0.51 eV for Cu on Ge (2−, spin 1/2), −0.20 eV for Ge on S (2−) and −0.10 eV for Ge on S (−, spin 1/2). Far inside a band, a charge state that wasn't calculated can form first. So may one that the defect doesn't hold at the band's edge. Such a limit can therefore be too hopeful, by up to about 1 eV."]}, "run_times": {"this_property": ["Our DFT code, r²SCAN single point, 2 runs (4 atoms): 3 s (108 k-points) and 12 s (2,916 k-points) on 4 vCPUs (AMD EPYC).", "Our DFT code, HSE06 single point with band energies, 3 runs (4 atoms, 196 k-points): from 29 s to 47 s (both of those: bands at 3 k-points) on 16 vCPUs (AMD EPYC), summing to 1.9 min.", "Our DFT code, HSE06 single point (4 atoms, 196 k-points): 29 s on 16 vCPUs (AMD EPYC).", "Our DFT code, r²SCAN single point with band energies (4 atoms, 256 k-points, bands at 4 k-points): 7 s on 4 vCPUs (AMD EPYC).", "Our DFT code, r²SCAN DFPT permittivity and Born charges with their ground state, stopped by an error (4 atoms, 108 k-points): 5 s on 16 vCPUs (AMD EPYC).", "Our DFT code, HSE06 DFPT permittivity and Born charges with their ground state (4 atoms, 108 k-points): 8.4 min on 16 vCPUs (AMD EPYC).", "Our DFT code, r²SCAN DFPT Γ-point phonons with their ground state (4 atoms, 108 k-points): 3.8 min on 4 vCPUs (AMD EPYC).", "pydefect, finite-size charge corrections, 115 runs: 1 to 3 s each on 4 vCPUs, summing to 3.1 min.", "Its runs, timed or not, include those on the perfect crystal, and any on an element, but not those behind its hull of competing phases."]}}